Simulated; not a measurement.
{"formula": "La2PtSn3", "space_group": "Cm", "property": "plasma frequency and Fermi velocity", "method": {"name": "r²SCAN", "program": "The DFT code and BoltzTraP2 26.3.1", "known_error": "In our tests on 28 metals, its plasma frequencies missed the measured ones by 13% in the median and were mostly too high, most of all in the magnets Fe and FeSn, at 1.7 and 2.6 times the measured."}, "notes": ["BoltzTraP2 interpolated the bands from 2732 irreducible k-points. The sums over the Fermi surface are at 300 K, without spin–orbit coupling. The plasma frequency is Drude's, unscreened. All electrons are taken to have one mean free path λ, which isn't calculated. Correlations that make electrons heavier are left out."], "values": {"plasma_frequency_eV": 1.68, "rms_fermi_velocity_1e5_m_per_s": 2.9, "resistivity_times_mean_free_path_1e-16_ohm_m2": 53.2, "lowest_plasma_frequency_eV": 1.56, "highest_plasma_frequency_eV": 1.9, "resistivity_times_mean_free_path_along_best_axis_1e-16_ohm_m2": 43.2, "resistivity_times_mean_free_path_along_worst_axis_1e-16_ohm_m2": 61.2}, "structure": {"cell": {"a": 11.694, "b": 4.721, "c": 7.599, "beta": 130.41}, "sites": [["La", "2a", 0, 0, 0], ["La", "2a", 0.1257, 0, 0.6077], ["Pt", "2a", 0.3866, 0, 0.5759], ["Sn", "2a", 0.3912, 0, 0.2146], ["Sn", "2a", 0.6819, 0, 0.9478], ["Sn", "2a", 0.7465, 0, 0.4177]], "relaxed_in": "r²SCAN", "starting_structure": "a calculated one from the Alexandria database"}, "ground_state": {"method": "r²SCAN", "program": "dft", "energy_above_hull_meV_per_atom": 70, "magnetic_order": "none"}, "notes_on_the_results": {"notes": ["The plasma frequency is 1.90 eV at 6° from the normal to the ab plane and 1.56 across that direction, with a root mean square of 1.68. On their own k-mesh, these sums have 0.34 states per eV and atom at the Fermi level.", "The resistivity times λ is 43.2 × 10⁻¹⁶ Ω m² at 8° from the normal to the ab plane, 59.2 along b and 61.2 at 8° from a, with a harmonic mean of 53.2."]}, "run_times": {"this_property": ["r²SCAN single point with band energies (6 atoms, 288 k-points, bands at 128 k-points): 23 s on 4 vCPUs (AMD EPYC).", "r²SCAN single point with band energies, 7 runs (6 atoms, 288 k-points): from 13 s (bands at 320 k-points) to 46 s (bands at 1,366 k-points) on 16 vCPUs (AMD EPYC), summing to 2.8 min.", "BoltzTraP2, band interpolation and Boltzmann transport, 4 runs (6 atoms, 4 bands): from 2 s (352 irreducible k-points) to 35 s (2,732 irreducible k-points) on 4 vCPUs (Intel Xeon), summing to 44 s.", "Together these used 50 vCPU-minutes."]}}